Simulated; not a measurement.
{"formula": "AgAlO2", "space_group": "P6_3/mmc", "property": "doping limits", "method": {"name": "r²SCAN supercells of the charged native defects, at one k-point, corrected for their size, and set against HSE06's band edges", "program": "VASP 6.6.1, with our DFT code for the band edges and the permittivity, and pydefect 0.10.1 for the correction", "known_error": "Where two crystals' limits differed by 0.75 eV or more, the one with the lower value had reached the higher measured carrier density in 26 of 26 p-type pairs, mostly against three oxides, and 36 of 47 n-type ones, and in wide gaps the limits can be too hopeful by 0.7 eV or more."}, "notes": ["The limits are from vacancies of Ag, Al and O; interstitial Ag, Al and O; the antisites O on Ag, O on Al, Ag on O, Al on O, Al on Ag and Ag on Al. Net charges are in brackets, with any spin. With its electrons paired, each is taken at its usual charges, or, if it has none, at growing charges of both signs, up to one that is too great for it, and beyond 4 only as far as its ions' full charges lead. Unpaired electrons are tried where one of those states has a level for them. A listed state needn't be the defect's stable one anywhere in the gap, and at a high charge may include carriers that the host traps beside it. The supercell has 96 atoms, and its images lie 10.0 Å apart. There, at one mean-value k-point, away from Γ, VASP relaxed 66 defect structures with PBEsol, and then, with r²SCAN, each defect's best at each charge that it held. A relaxation stops, often at its first step in the second functional, once it is predicted to gain under 4 meV more in the first or 8 meV in the second, and that gain is counted. One that runs out of steps may have up to 50 meV left. The size correction (after Kumagai and Oba) uses a static permittivity of 8.1 to 11.0 by axis.", "A limit is the Fermi level at which the first of these native defects costs nothing, and says nothing of whether a dopant dissolves or is shallow.", "The remaining notes are on the crystal's structure and ground state.", "r²SCAN puts Cu's and Ag's filled d levels too high, so such a compound's gap is typically 0.8 to 1.5 eV too narrow, and can close."], "caution": "Some of these results are doubtful; see the notes after them.", "structure": {"cell": {"a": 2.88, "c": 12.26}, "sites": [["Ag", "2c", "1/3", "2/3", 0.25], ["Al", "2a", 0, 0, 0], ["O", "4f", "1/3", "2/3", 0.0779]], "relaxed_in": "r²SCAN", "starting_structure": "a measured one from the Crystallography Open Database"}, "values": {"host_band_gap_eV": 2.84, "p_type_limit_above_valence_band_eV": -0.63, "n_type_limit_below_conduction_band_eV": 0.56, "growth_for_these_limits": "the one that needs the least gas"}, "ground_state": {"method": "r²SCAN", "program": "our DFT code", "energy_above_hull_meV_per_atom": 0, "magnetic_order": "none"}, "notes_on_the_results": {"notes": ["Aligned by the mean electrostatic potential, HSE06's valence-band top lies 0.72 eV below r²SCAN's, and its conduction-band bottom 0.23 eV above r²SCAN's, whose gap is 1.90 eV with the supercell's settings. The chemical potentials are bounded by the crystal's competing phases, calculated in our DFT code with r²SCAN at 0 K, and by O₂ at 1000 K and 1 bar, with free energies from CODATA and the NIST-JANAF tables. Any lower form of its own formula is ignored.", "p-type limit: −0.63 eV, counted from the valence-band top into the gap, and so inside the band. Only with the Fermi level there would the O vacancy (2+) cost nothing. In a gap this wide, the error in that edge leaves it open whether p-type doping is hindered. This is with chemical potentials, counted from the elements at 0 K, of 0.00 eV for Ag, −6.90 eV for Al and −0.91 eV for O, in equilibrium with elemental Ag and solid Al₂O₃ from the Materials Project. By these energies the crystal can't form from O₂ at 1000 K and 1 bar (−1.10 eV for O), so the growth that needs the least of that gas is taken, whether or not it is the best. For p-type doping it is usually the worst.", "In that growth, with the Fermi level at the valence-band top, the formation energies, in the order in which the donors would pin it, are 1.26 eV for the O vacancy (2+), 3.92 eV for Ag on O (3+), 4.31 eV for interstitial Al (3+), 2.91 eV for Al on Ag (2+), 4.52 eV for Ag on O (2+, spin 1/2), 2.48 eV for the O vacancy (+, spin 1/2), 8.00 eV for Al on O (3+), 5.64 eV for interstitial Al (2+, spin 1/2), 3.66 eV for interstitial Ag (+), 4.37 eV for Al on Ag (+, spin 1/2), 9.53 eV for Al on O (2+, spin 1/2), 5.52 eV for Ag on O (+), 8.30 eV for O on Al (+) and 11.41 eV for Al on O (+). Around the O vacancy (2+), its 3 nearest Al (at first 1.92 Å away) move about 0.25 Å outwards, and its nearest Ag (at first 2.11 Å away) moves about 0.05 Å inwards.", "n-type limit: 0.56 eV, counted from the conduction-band bottom into the gap. With the Fermi level there, the Ag vacancy (−) costs nothing. This is in the same growth.", "In that growth, with the Fermi level at the conduction-band bottom, the formation energies, in the order in which the acceptors would pin it, are −0.56 eV for the Ag vacancy (−), 0.48 eV for the Al vacancy (3−), 1.56 eV for Ag on Al (2−), 2.32 eV for the Al vacancy (2−, spin 1/2), 3.75 eV for O on Al (3−), 2.56 eV for interstitial O (2−), 1.42 eV for O on Ag (−), 1.51 eV for Ag on Al (−, spin 1/2), 4.18 eV for O on Al (2−, spin 1/2), 3.05 eV for interstitial O (−, spin 1/2), 5.54 eV for O on Al (−), 16.76 eV for Al on O (3−), 8.88 eV for Ag on O (−) and 14.53 eV for Al on O (−). Where a defect costs more at a greater charge, by these energies it never takes that charge with the Fermi level in the gap. Around the Ag vacancy (−), its 2 nearest O (at first 2.11 Å away) move by under 0.05 Å on average.", "HSE06 often falls short in a gap this wide. DD-RSH-CAM, a hybrid whose exact exchange follows the crystal's screening in r²SCAN, puts the band edges 3.5 eV apart, by our DFT code and without spin–orbit coupling. In oxides that is often 0.5 eV or more too wide. With its edges in place of HSE06's, the same defects would give a p-type limit of 0.08 eV and an n-type limit of 0.53 eV. In our tests on four oxides and nitrides, published n-type limits lay within about 0.2 eV of DD-RSH-CAM's, and three p-type ones between the two hybrids'.", "O on Ag (+), O on Al (3+), O on Al (2+), Al on O (5+) and Al on O (4+) are left out, since each doesn't hold that charge here, and takes electrons from the valence band or from distant atoms. O on Ag (3−), O on Ag (2−), O on Al (5−), O on Al (4−), Ag on O (3−), Ag on O (2−) and Al on O (2−) are left out, since each doesn't hold that charge here, and gives electrons to the conduction band or to distant atoms. Whether a defect holds a charge was tested only in PBEsol or r²SCAN, so a state that is left out might be held with the Fermi level between r²SCAN's band edge and HSE06's. The p-type limit lies beyond r²SCAN's own band edge, so such a state could pin the Fermi level sooner. A hole or an electron in a wide orbital that is made of a band's own states is taken to move with that band's edge from r²SCAN to HSE06. The formation energies above include that change, which is 1.43 eV for O on Al (+), 0.72 eV for the Al vacancy (2−, spin 1/2), 0.46 eV for Ag on O (−), 0.46 eV for Al on O (−) and 0.46 eV for Al on O (3−)."]}, "run_times": {"this_property": ["Our DFT code, r²SCAN single point (8 atoms, 128 k-points): 5 s on 4 vCPUs (AMD EPYC).", "Our DFT code, HSE06 single point with band energies (8 atoms, 128 k-points, bands at 2 k-points): 14 s on 16 vCPUs (AMD EPYC).", "Our DFT code, r²SCAN single point with band energies (8 atoms, 300 k-points, bands at 4 k-points): 5 s on 4 vCPUs (AMD EPYC).", "Our DFT code, r²SCAN DFPT Γ-point phonons, permittivity and Born charges with their ground state (8 atoms, 300 k-points, further k-points of its own for the field's response): 13 s on 16 vCPUs (AMD EPYC).", "pydefect, finite-size charge corrections, 95 runs: 2 to 3 s each on 4 vCPUs, summing to 4.1 min.", "Our DFT code, r²SCAN DFPT permittivity and Born charges with their ground state (8 atoms, 300 k-points, further k-points of its own for the field's response): 9 s on 16 vCPUs (AMD EPYC).", "Our DFT code, RPA@r²SCAN dielectric matrix at one q-point with its ground state (8 atoms, 9 k-points, 790 empty bands, 150 eV screening cutoff): 6 s on 4 vCPUs (AMD EPYC).", "Our DFT code, DD-RSH-CAM single point (8 atoms, 128 k-points): 12 s on 16 vCPUs (AMD EPYC).", "Our DFT code, DD-RSH-CAM's screened stand-in single point with band energies (8 atoms, 128 k-points, bands at 2 k-points): 24 s on 16 vCPUs (AMD EPYC).", "Its runs, timed or not, include those on the perfect crystal, and any on an element, but not those behind its hull of competing phases."]}}